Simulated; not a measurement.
{"formula": "Ru2Zn6Ga", "space_group": "C2/m", "property": "Bader charges", "method": {"name": "r²SCAN, with Bader's analysis of the density", "program": "our DFT code", "known_error": "In our tests on over 100 crystals, our DFT code's and VASP's mean charges of an element differed by 0.01 e in the median, and by about 0.3 e at most, in perchlorates, where our DFT code's match a calculation with all the electrons."}, "notes": ["Sites are numbered by element in the order of the structure's list, and are given only where an element's atoms differ by 0.05 e or more.", "A Bader charge is not an oxidation state: in a salt it's usually smaller, and in an alloy it also counts how the atoms share the space.", "Our own script averages the atoms' charges, and gives any maximum of the density on a bond between two like atoms of a non-metal or metalloid to those atoms.", "Electrons between the atoms, as in an electride, count as an atom's unless the density has a maximum there."], "caution": "The crystal's structure or ground state is in some doubt; see the notes after the results.", "values": {"mean_charges_e": {"Ru": -0.58, "Zn": 0.14, "Ga": 0.33}, "charges_of_unlike_sites_e": {"Zn1": 0.22, "Zn2": 0.17, "Zn3": 0.02}, "mean_basin_volumes_Å3": {"Ru": 17.4, "Zn": 12.8, "Ga": 12.2}}, "structure": {"cell": {"a": 12.118, "b": 3.565, "c": 6.089, "beta": 109.82}, "sites": [["Ru", "4i", 0.4477, 0, 0.6988], ["Zn", "4i", 0.1054, 0, 0.6499], ["Zn", "4i", 0.2266, 0, 0.3417], ["Zn", "4i", 0.3286, 0, 0.0016], ["Ga", "2a", 0, 0, 0]], "relaxed_in": "r²SCAN", "starting_structure": "a calculated one from the Alexandria database"}, "ground_state": {"method": "r²SCAN", "program": "our DFT code", "energy_above_hull_meV_per_atom": 83, "magnetic_order": "antiferromagnetic", "kind_of_order_is_decided_in_this_method": false}, "notes_on_the_results": {"notes": ["The remaining notes are on the crystal's structure and ground state.", "The magnetic order is undecided, since the lowest states are too close to rank with confidence. DFT often gives a metal weak moments that the real one lacks, so this one's may not be real.", "The ground state leaves out spin–orbit coupling, which is strong on Ru, and can change or remove the moments, and with them the order and any gap."]}, "run_times": {"this_property": ["Our DFT code, r²SCAN single point with Bader charges (18 atoms, 384 k-points, spin-polarised): 1.9 min on 16 vCPUs (AMD EPYC)."]}}